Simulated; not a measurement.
{"title": "On β-ZrF₄(-111), one Zr atom takes 4 NMe₂ in exchange for the surface's halide", "sort": "ligand exchange", "process": "A model of a step in thermal atomic layer etching. Materials and reagents are varied systematically, so this pair needn't be a known or workable etch.", "surface": "β-ZrF₄(-111). The reacting atom is one of the top Zr atoms, chosen for its low coordination. It starts with 6 F as neighbours, of which 1 F is terminal.", "notation": "Each energy is that of its equation's right side less the left, so it's negative where energy is released. What isn't in square brackets is a gas. NMe₂ is dimethylamide.", "series": [{"series": "On fluorides and fluorinated surfaces, a metal atom takes 4 NMe₂ in exchange for the surface's halide", "what_changes": "the surface", "here": "β-ZrF₄(-111)"}, {"series": "On surfaces of ZrF₄, a metal atom takes 4 NMe₂ in exchange for the surface's halide", "what_changes": "the face or the site", "here": "β-ZrF₄(-111)"}, {"series": "On β-ZrF₄(-111), one Zr atom takes 4 of an anionic ligand in exchange for the surface's halide", "what_changes": "the ligand", "here": "NMe₂"}, {"series": "On β-ZrF₄(-111), one Zr atom takes one NMe₂ after another", "what_changes": "their number", "here": 4}, {"series": "On fluorides and fluorinated surfaces, a metal atom takes as many NMe₂ as its valence", "what_changes": "the surface", "here": "β-ZrF₄(-111)"}], "method": {"slab": "The slab was cut from the crystal, at r²SCAN+rVV10's lattice, as a stoichiometric and nonpolar one whose ending the learned potential PET-MAD chose. Both its sides were relaxed in r²SCAN+rVV10 before its lowest atoms were held. For this record DFT relaxed all but the 40 held atoms of the slab's 135 (Zr₂₇F₁₀₈), in a periodic cell of 12.59 by 15.35 Å at 112° (1.80 nm²) that is 30 Å high.", "dft": "Plane-wave PAW DFT in our DFT code, with a cutoff of 570 eV (around which the plane waves fade out), the Γ point alone, Gaussian smearing of 0.02 eV and a dipole correction. Each gas is one molecule in a box, at the same cutoff. Structures were converged on r²SCAN+rVV10's own forces, to 0.03 eV/Å unless a doubt says otherwise, by our optimiser, in which a learned potential only chooses the next point. Each energy is then a single point with a search for lower electronic states, magnetic ones included. The values in HSE06-D3(BJ), rev-vdW-DF2, RPBE and ωB97M-V are such single points on r²SCAN+rVV10's structures, and not those methods' own minima or saddles. RPBE has no dispersion term, so can put a state that dispersion binds, as it does a large adsorbed molecule, far too high.", "search": "Each changed surface was searched with the potential PET-MAD-S 1.6, learned from r²SCAN without spin, with D3(BJ) added, in 480 to 672 relaxations from random starts, short hot dynamics, ligands placed anew and hops of anions. Only forms in which every ligand is whole and bonded to the reacting atom, and no other metal atom has moved by over 1.6 Å, were counted. Those counts include a deeper search, from new starts and with more moves of anions, for the surface with 3 NMe₂ on its Zr atom and 3 F fewer, the surface with 4 NMe₂ on its Zr atom and 4 F fewer and the surface without its Zr atom and 4 F. The vacancy was also searched without the limit on moves, which gained 0.1 eV at most. Molecules' shapes and spins were searched with the learned potential OrbMol-v2. DFT relaxed the lowest one or few of each, and its own lowest is given. A lower form may exist.", "crystal": "The bulk crystal is ZrF₄ in the space group C2/c, relaxed in r²SCAN+rVV10, with a 3×3×4 mesh of k-points."}, "known_errors": ["This sort missed our check against the temperatures at which chlorosilanes and TiCl₄ begin to etch fluoride powders, which tests only an order. Over 17 cases, the energy of an atom's whole removal from one flat face in r²SCAN+rVV10 put 28 of 38 like pairs (74%) in the measured order, where the mark was 75% and chance gives 50%. Those cases rest on seven slabs, and no other ligand or sort of surface was tested.", "A search with twice the effort and another seed led DFT to a form of one of the changed surfaces over 0.1 eV lower in 11 of 46 repeated cases (by up to 1.33 eV). Those repeats were made without any deeper search. On halides, slabs with 1.5 to 2.1 times the atoms changed 12 cases' energies by 0.076 eV on average (2.1% of their mean size), and by at most 0.22. VASP, on the same structures and where it found the same total moments, changed 26 cases' energies by 0.035 eV on average (1.3% of their mean size), and by at most 0.18. A finer k-mesh changed 24 cases' energies by 0.007 eV on average (0.2% of their mean size), and by at most 0.08.", "With two or more ligands on the atom, one search alone can miss a far lower form. ", "Molecules and crystals passed our check of the changes between like cases, against measured or tabulated enthalpies, which include the vibrations that these energies lack. r²SCAN+rVV10's mean errors, with their shares of the enthalpies' mean size, were 0.17 eV (5%) for 19 sublimations of halides, 0.10 eV (9%) for 13 gaseous dimers and adducts, 0.31 eV (33%) for 9 gas reactions that each exchange two to four F for Cl (half of it from InF₃ alone) and 0.33 eV (35%) for 4 reactions that form gaseous acetylacetonates. In the first two groups its values mostly lie above the enthalpies. On r²SCAN+rVV10's structures the four shares were 4, 8, 50 and 52% in HSE06-D3(BJ); 11, 10, 39 and 46% in rev-vdW-DF2; 43, 42, 41 and 53% in RPBE; 4, 5, 35 and 24% in ωB97M-V.", "Energies are electronic ones, extrapolated to no smearing, with no zero-point, thermal or entropy terms and no spin–orbit coupling. They hold for this slab and coverage, and the slab's size wasn't varied for this case.", "These are differences between minima. No barrier was calculated, nor any decomposition of the ligands, and each gas is the one written molecule, though some would condense or form larger ones."], "values": [{"quantity": "energy to take up the last ligand from its acid", "definition": "[the surface with 3 NMe₂ on its Zr atom and 3 F fewer] + HNMe₂ → [the surface with 4 NMe₂ on its Zr atom and 4 F fewer] + HF", "eV": {"r²SCAN+rVV10": 1.38, "HSE06-D3(BJ)": 1.13, "rev-vdW-DF2": 1.2, "RPBE": 1.76, "ωB97M-V": 1.3}, "agreement": "The 4 methods with dispersion agree on the sign, and span 0.25 eV, or 18% of r²SCAN+rVV10's value. RPBE, without dispersion, has the same sign as r²SCAN+rVV10."}, {"quantity": "energy for the atom to leave with its ligands", "definition": "[the surface with 4 NMe₂ on its Zr atom and 4 F fewer] → [the surface without its Zr atom and 4 F] + Zr(NMe₂)₄", "eV": {"r²SCAN+rVV10": 2.78, "HSE06-D3(BJ)": 2.76, "rev-vdW-DF2": 2.25, "RPBE": -0.47, "ωB97M-V": 2.81}, "agreement": "The 4 methods with dispersion agree on the sign, and span 0.56 eV, or 20% of r²SCAN+rVV10's value. RPBE, without dispersion, has the opposite sign to r²SCAN+rVV10."}, {"quantity": "energy for the atom to leave as its plain halide", "definition": "[the starting surface] → [the surface without its Zr atom and 4 F] + ZrF₄", "eV": {"r²SCAN+rVV10": 2.75, "HSE06-D3(BJ)": 2.41, "rev-vdW-DF2": 2.02, "RPBE": 0.52, "ωB97M-V": 2.74}, "agreement": "The 4 methods with dispersion agree on the sign, and span 0.73 eV, or 27% of r²SCAN+rVV10's value. RPBE, without dispersion, has the same sign as r²SCAN+rVV10."}, {"quantity": "energy of the whole removal from this site", "definition": "[the starting surface] + 4 HNMe₂ → [the surface without its Zr atom and 4 F] + Zr(NMe₂)₄ + 4 HF", "eV": {"r²SCAN+rVV10": 7.66, "HSE06-D3(BJ)": 7.05, "rev-vdW-DF2": 6.73, "RPBE": 5.86, "ωB97M-V": 7.67}, "agreement": "The 4 methods with dispersion agree on the sign, and span 0.94 eV, or 12% of r²SCAN+rVV10's value. RPBE, without dispersion, has the same sign as r²SCAN+rVV10."}, {"quantity": "energy of the whole removal from the bulk crystal", "definition": "[one Zr atom's share of the bulk crystal] + 4 HNMe₂ → Zr(NMe₂)₄ + 4 HF", "eV": {"r²SCAN+rVV10": 7.51, "HSE06-D3(BJ)": 6.92, "rev-vdW-DF2": 6.59, "RPBE": 5.71, "ωB97M-V": 7.55}, "agreement": "The 4 methods with dispersion agree on the sign, and span 0.96 eV, or 13% of r²SCAN+rVV10's value. RPBE, without dispersion, has the same sign as r²SCAN+rVV10."}, {"quantity": "energy to take up the last ligand from another reagent", "definition": "[the surface with 3 NMe₂ on its Zr atom and 3 F fewer] + Ga(NMe₂)₃ → [the surface with 4 NMe₂ on its Zr atom and 4 F fewer] + GaF(NMe₂)₂", "eV": {"r²SCAN+rVV10": 0.65, "HSE06-D3(BJ)": 0.44, "rev-vdW-DF2": 0.5, "RPBE": 0.85, "ωB97M-V": 0.61}, "agreement": "The 4 methods with dispersion agree on the sign, and span 0.21 eV, or 32% of r²SCAN+rVV10's value. RPBE, without dispersion, has the same sign as r²SCAN+rVV10."}, {"quantity": "energy of the whole removal from this site by that reagent", "definition": "[the starting surface] + 4 Ga(NMe₂)₃ → [the surface without its Zr atom and 4 F] + Zr(NMe₂)₄ + 4 GaF(NMe₂)₂", "eV": {"r²SCAN+rVV10": 4.72, "HSE06-D3(BJ)": 4.31, "rev-vdW-DF2": 3.96, "RPBE": 2.21, "ωB97M-V": 4.88}, "agreement": "The 4 methods with dispersion agree on the sign, and span 0.92 eV, or 19% of r²SCAN+rVV10's value. RPBE, without dispersion, has the same sign as r²SCAN+rVV10."}], "notes": ["In the search for the surface with 3 NMe₂ on its Zr atom and 3 F fewer, the learned potential met a form 0.84 eV below its own lowest, in which a ligand broke up or bonded to another atom than a metal's, and which DFT didn't calculate. That form was passed over, so the state may be metastable.", "With 3 NMe₂, the Zr atom has moved 2.7 Å from its site, and is already partly removed.", "In the search for the surface with 4 NMe₂ on its Zr atom and 4 F fewer, the learned potential met a form 0.29 eV below its own lowest, in which a ligand broke up or bonded to another atom than a metal's, and which DFT didn't calculate. That form was passed over, so the state may be metastable.", "With 4 NMe₂, the Zr atom has moved 2.6 Å from its site, and is already partly removed."], "states": {"about": "All of these are r²SCAN+rVV10's, unless a key names another method. An atom's number is its place in the cell, and a bonded neighbour is any atom within about 1.3 times the sum of the covalent radii. A slab's gap and edges are those of the whole thin slab at its k-points, surface states and underside included, so they aren't the material's own. Where a molecule has no bound empty level, its LUMO is a state of its box. The dipole is the whole cell's, and is positive where its positive end is on top. Numbers differ from state to state. Positions are those of the reacting atom, its ligands and their bonded neighbours, or of the atoms around a vacancy, with the vacuum along +z.", "each": [{"state": "the starting surface", "formula": "Zr₂₇F₁₀₈", "bonded_neighbours_Å": {"Zr17": "F112 1.88, F49 1.99, F70 2.06, F61 2.09, F73 2.10, F77 2.11"}, "bonds_that_tie_it_to_the_surface_Å": {"Zr17": [1.99, 2.06, 2.09, 2.1, 2.11]}, "bader_charges_e": {"Zr17": 2.89}, "gap_eV": {"r²SCAN+rVV10": 5.53, "HSE06-D3(BJ)": 7.02}, "band_edges_from_the_vacuum_eV": {"r²SCAN+rVV10": {"highest_filled": -10.1, "lowest_empty": -4.57}, "HSE06-D3(BJ)": {"highest_filled": -11.23, "lowest_empty": -4.21}}, "dipole_e_Å": 0.5, "positions_Å": "Zr17 1.14 2.70 14.74; F49 -0.49 1.56 14.67; F61 -0.09 4.36 14.44; F70 2.49 1.14 14.52; F73 2.74 4.02 14.41; F77 0.91 2.79 12.64; F112 1.22 2.90 16.60"}, {"state": "the surface with 3 NMe₂ on its Zr atom and 3 F fewer", "formula": "Zr₂₇C₆H₁₈N₃F₁₀₅", "other_starts_relaxed_by_dft_lie_higher_by_eV": [0.89, 1.08, 1.13, 1.13], "bonded_neighbours_Å": {"Zr17": "N142 2.01, N151 2.05, N133 2.25, F72 2.14, F69 2.20, F62 2.37"}, "bonds_that_tie_it_to_the_surface_Å": {"Zr17": [2.14, 2.2, 2.37]}, "ligands'_bonds_to_metal_atoms_Å": ["NMe₂: N133–Zr14 2.33, N133–Zr17 2.25", "NMe₂: N142–Zr17 2.01", "NMe₂: N151–Zr17 2.05"], "rise_from_its_starting_place_Å": 1.1, "bader_charges_e": {"Zr17": 2.51, "N133": -1.24, "N142": -1.25, "N151": -1.25, "sum over the ligands": -1.45}, "gap_eV": {"r²SCAN+rVV10": 2.0, "HSE06-D3(BJ)": 2.96}, "dipole_e_Å": 1.38}, {"state": "the surface with 4 NMe₂ on its Zr atom and 4 F fewer", "formula": "Zr₂₇C₈H₂₄N₄F₁₀₄", "other_starts_relaxed_by_dft_lie_higher_by_eV": [1.04, 1.04, 1.04, 1.98, 1.98], "bonded_neighbours_Å": {"Zr17": "N141 2.03, N132 2.03, N159 2.29, N150 2.33, F68 2.31, F71 2.31"}, "bonds_that_tie_it_to_the_surface_Å": {"Zr17": [2.31, 2.31]}, "ligands'_bonds_to_metal_atoms_Å": ["NMe₂: N132–Zr17 2.03", "NMe₂: N141–Zr17 2.03", "NMe₂: N150–Zr14 2.27, N150–Zr17 2.33", "NMe₂: N159–Zr10 2.30, N159–Zr17 2.29"], "rise_from_its_starting_place_Å": 1.32, "bader_charges_e": {"Zr17": 2.47, "N132": -1.24, "N141": -1.24, "N150": -1.24, "N159": -1.25, "sum over the ligands": -2.0}, "gap_eV": {"r²SCAN+rVV10": 2.02, "HSE06-D3(BJ)": 2.97}, "band_edges_from_the_vacuum_eV": {"r²SCAN+rVV10": {"highest_filled": -5.53, "lowest_empty": -3.51}, "HSE06-D3(BJ)": {"highest_filled": -6.14, "lowest_empty": -3.16}}, "dipole_e_Å": 1.31, "positions_Å": "Zr10 3.91 5.82 14.22; Zr14 4.39 0.27 13.61; Zr17 3.44 2.79 16.06; F68 2.83 1.36 14.35; F71 4.65 3.92 14.45; N132 1.94 1.92 17.12; C133 2.03 1.58 18.53; C134 0.69 1.42 16.57; H135 1.94 0.49 18.66; H136 1.24 2.05 19.12; H137 2.99 1.88 18.95; H138 -0.18 1.94 17.00; H139 0.57 0.35 16.77; H140 0.66 1.55 15.49; N141 4.46 3.85 17.45; C142 5.82 4.35 17.37; C143 3.82 4.39 18.65; H144 6.30 4.07 16.43; H145 6.44 3.97 18.20; H146 5.83 5.45 17.43; H147 2.77 4.09 18.70; H148 4.32 4.04 19.56; H149 3.86 5.48 18.64; N150 4.90 1.01 15.70; C151 4.40 -0.02 16.65; C152 6.29 1.31 16.07; H153 4.43 0.37 17.68; H154 5.04 -0.91 16.62; H155 3.38 -0.31 16.42; H156 6.92 0.42 16.00; H157 6.33 1.64 17.12; H158 6.70 2.09 15.45; N159 2.25 4.52 15.13; C160 1.45 5.24 16.15; C161 1.30 3.94 14.16; H162 0.67 4.58 16.54; H163 0.96 6.12 15.72; H164 2.09 5.57 16.97; H165 0.45 3.50 14.69; H166 1.77 3.15 13.57; H167 0.94 4.70 13.47"}, {"state": "HNMe₂", "formula": "C₂H₇N", "bonded_neighbours_Å": {"H1": "N2 1.01"}, "bader_charges_e": {"H1": 0.34, "N2": -1.03}}, {"state": "HF", "formula": "HF", "bonded_neighbours_Å": {"H1": "F2 0.92"}, "bader_charges_e": {"H1": 0.72, "F2": -0.72}}, {"state": "the surface without its Zr atom and 4 F", "formula": "Zr₂₆F₁₀₄", "other_starts_relaxed_by_dft_lie_higher_by_eV": [0.15, 0.15, 0.18, 0.33], "bonded_neighbours_Å": {"F58": "Zr11 1.89", "F73": "Zr9 2.07, Zr12 2.27", "F67": "Zr14 1.88", "F107": "Zr10 1.88", "Zr11": "F58 1.89, F71 2.02, F105 2.02, F70 2.05, F44 2.08, F59 2.09", "Zr10": "F107 1.88, F55 2.07, F75 2.08, F56 2.09, F57 2.11, F52 2.13, F110 2.28", "Zr5": "F113 1.87, F95 1.99, F102 2.05, F40 2.07, F38 2.07, F94 2.14", "Zr12": "8 F at 2.07 to 2.27"}, "gap_eV": {"r²SCAN+rVV10": 5.57, "HSE06-D3(BJ)": 7.06}, "dipole_e_Å": 0.59, "positions_Å": "Zr5 -2.68 0.66 13.76; Zr10 4.08 5.87 13.94; Zr11 -1.80 5.21 13.11; Zr12 3.36 3.15 10.77; F58 -1.34 3.99 14.48; F67 3.82 1.12 14.95; F73 1.38 3.25 11.87; F107 3.25 5.22 15.50"}, {"state": "Zr(NMe₂)₄", "formula": "ZrC₈H₂₄N₄", "bonded_neighbours_Å": {"Zr1": "N11 2.06, N20 2.06, N2 2.06, N29 2.06"}, "bader_charges_e": {"Zr1": 2.36, "N2": -1.26, "N11": -1.26, "N20": -1.26, "N29": -1.26}, "homo_lumo_gap_eV": {"r²SCAN+rVV10": 4.14, "HSE06-D3(BJ)": 4.76}, "positions_Å": "Zr1 9.26 9.74 9.61; N2 9.88 7.98 8.73; C3 9.77 7.49 7.38; C4 10.68 7.11 9.57; H5 9.29 6.51 7.34; H6 10.75 7.39 6.89; H7 9.17 8.18 6.77; H8 10.22 6.11 9.66; H9 10.77 7.52 10.58; H10 11.70 6.97 9.18; N11 7.75 9.32 10.95; C12 7.00 10.46 11.42; C13 7.23 8.07 11.45; H14 7.03 10.55 12.51; H15 5.94 10.40 11.12; H16 7.40 11.39 11.00; H17 7.25 8.03 12.55; H18 7.82 7.23 11.07; H19 6.19 7.91 11.14; N20 10.82 10.63 10.61; C21 12.07 10.71 9.88; C22 10.94 11.12 11.96; H23 11.95 10.30 8.86; H24 12.87 10.13 10.37; H25 12.42 11.74 9.78; H26 11.26 12.17 11.98; H27 11.69 10.55 12.54; H28 9.99 11.04 12.48; N29 8.58 11.02 8.15; C30 9.11 12.26 7.64; C31 7.29 10.69 7.57; H32 8.44 13.11 7.85; H33 9.26 12.22 6.55; H34 10.08 12.47 8.10; H35 7.35 10.56 6.48; H36 6.54 11.48 7.76; H37 6.90 9.76 7.99"}, {"state": "ZrF₄", "formula": "ZrF₄", "bonded_neighbours_Å": {"Zr1": "F5 1.90, F3 1.90, F2 1.90, F4 1.90"}, "bader_charges_e": {"Zr1": 2.75, "F5": -0.69}}, {"state": "Ga(NMe₂)₃", "formula": "GaC₆H₁₈N₃", "bonded_neighbours_Å": {"Ga1": "N11 1.81, N20 1.81, N2 1.81"}, "bader_charges_e": {"Ga1": 1.65, "N20": -1.27}}, {"state": "GaF(NMe₂)₂", "formula": "GaC₄H₁₂N₂F", "bonded_neighbours_Å": {"Ga1": "F2 1.76, N3 1.79, N12 1.79"}, "bader_charges_e": {"Ga1": 1.75, "F2": -0.75, "N12": -1.28}}]}, "run_times": ["r²SCAN+rVV10 relaxation in our DFT code, with the learned potential PET-MAD choosing the steps, 23 runs (130 to 167 atoms): 48 to 955 s each on 16 vCPUs (AMD EPYC, Intel Xeon).", "r²SCAN+rVV10 single point in our DFT code, with a search for lower electronic states, 23 runs (130 to 167 atoms): 89 to 745 s each on 16 vCPUs (AMD EPYC, AMD EPYC 9755, Intel Xeon).", "search for low forms with the learned potential PET-MAD and D3(BJ), 11 runs (130 to 167 atoms): 1,926 to 7,057 s each on 16 vCPUs (AMD EPYC, Intel Xeon).", "search for low forms with the learned potential PET-MAD and D3(BJ) (135 atoms): 2,997 s on 32 vCPUs (AMD EPYC).", "rev-vdW-DF2 single point in our DFT code, with a search for lower electronic states, 5 runs (130 to 167 atoms): 48 to 228 s each on 16 vCPUs (AMD EPYC, AMD EPYC 9755).", "RPBE single point in our DFT code, with a search for lower electronic states, 5 runs (130 to 167 atoms): 39 to 130 s each on 16 vCPUs (AMD EPYC, AMD EPYC 9755, Intel Xeon 6975P-C).", "HSE06-D3(BJ) single point in our DFT code, with a search for lower electronic states, 3 runs (130 to 135 atoms): 20 to 23 s each on one H200.", "ωB97M-V single point in our DFT code, with a search for lower electronic states, 3 runs (135 to 167 atoms): 58 to 70 s each on one H100.", "HSE06-D3(BJ) single point in our DFT code, with a search for lower electronic states, 2 runs (159 to 167 atoms): 24 to 27 s each on one H100.", "search for a molecule's low forms with the learned potential OrbMol-v2, 6 runs (2 to 37 atoms): 13 to 237 s each on 8 vCPUs (AMD EPYC, Intel Xeon).", "r²SCAN+rVV10 relaxation of a molecule in our DFT code, with the learned potential OrbMol-v2 choosing the steps, 6 runs (2 to 37 atoms): 12 to 55 s each on 16 vCPUs (AMD EPYC).", "r²SCAN+rVV10 single point of a molecule in our DFT code, with a search for lower electronic states, 3 runs (2 to 10 atoms): 32 to 44 s each on 8 vCPUs (AMD EPYC).", "rev-vdW-DF2 single point of a molecule in our DFT code, with a search for lower electronic states, 3 runs (2 to 10 atoms): 18 to 26 s each on 8 vCPUs (AMD EPYC).", "RPBE single point of a molecule in our DFT code, with a search for lower electronic states, 3 runs (2 to 10 atoms): 9 to 13 s each on 8 vCPUs (AMD EPYC).", "HSE06-D3(BJ) single point of a molecule in our DFT code, with a search for lower electronic states, 2 runs (2 to 10 atoms): 19 to 29 s each on 8 vCPUs (AMD EPYC).", "ωB97M-V single point of a molecule in our DFT code, with a search for lower electronic states, 2 runs (2 to 10 atoms): 66 to 83 s each on 8 vCPUs (AMD EPYC).", "ωB97M-V single point in our DFT code, with a search for lower electronic states, 2 runs (130 atoms): 57 to 63 s each on one H200.", "r²SCAN+rVV10 single point of a molecule in our DFT code, with a search for lower electronic states, 3 runs (20 to 37 atoms): 36 to 82 s each on 16 vCPUs (AMD EPYC).", "rev-vdW-DF2 single point of a molecule in our DFT code, with a search for lower electronic states, 3 runs (20 to 37 atoms): 24 to 35 s each on 16 vCPUs (AMD EPYC).", "RPBE single point of a molecule in our DFT code, with a search for lower electronic states, 3 runs (20 to 37 atoms): 15 to 33 s each on 16 vCPUs (AMD EPYC, Intel Xeon).", "HSE06-D3(BJ) single point of a molecule in our DFT code, with a search for lower electronic states (37 atoms): 80 s on 16 vCPUs (AMD EPYC).", "ωB97M-V single point of a molecule in our DFT code, with a search for lower electronic states (37 atoms): 266 s on 16 vCPUs (AMD EPYC).", "HSE06-D3(BJ) single point of a molecule in our DFT code, with a search for lower electronic states, 3 runs (5 to 28 atoms): 12 to 15 s each on one H200.", "ωB97M-V single point of a molecule in our DFT code, with a search for lower electronic states, 3 runs (5 to 28 atoms): 14 to 29 s each on one H200.", "r²SCAN+rVV10 single point of the bulk crystal in our DFT code, with a search for lower electronic states (30 atoms): 18 s on 16 vCPUs (AMD EPYC).", "rev-vdW-DF2 single point of the bulk crystal in our DFT code, with a search for lower electronic states (30 atoms): 11 s on 16 vCPUs (AMD EPYC).", "RPBE single point of the bulk crystal in our DFT code, with a search for lower electronic states (30 atoms): 10 s on 16 vCPUs (AMD EPYC).", "HSE06-D3(BJ) single point of the bulk crystal in our DFT code, with a search for lower electronic states (30 atoms): 23 s on one H200.", "ωB97M-V single point of the bulk crystal in our DFT code, with a search for lower electronic states (30 atoms): 36 s on one H200."]}